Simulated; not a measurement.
{"formula": "FrTbZnSe3", "space_group": "Cmcm", "property": "relaxed structure and formation energy", "method": {"name": "r²SCAN+rVV10", "program": "our DFT code", "known_error": "On compounds with a large volume per atom in our tests, it missed measured formation enthalpies by 0.06 eV per atom and volumes by 1.7% on average."}, "notes": ["DFT took every step of the relaxation. No distortion of lower symmetry was looked for, except any that an order of spins or orbitals brings, so the crystal may be unstable against one.", "The values with spin–orbit coupling rest on a further run, with no atom moved. All the others leave it out.", "The hull is built from a list of measured and predicted phases of these elements, in the same method. Most of those were relaxed by a learned potential and then loosely by DFT, which in a few left the potential's cell as it was.", "A label such as Se1 counts that element's sites, in the structure's order.", "Our list of phases has no other structure of this formula, so none was compared.", "Nearly all the compounds of Fr from which the hull is built are copies of like elements' compounds, so a missing competing phase is likelier than usual.", "Tb is calculated as trivalent, with its 4f electrons held in the core, so their moment and levels are left out. Its PAW file is pslibrary's, regenerated with an added f projector that was set by agreement with VASP.", "Holding 4f in the core leaves false steps in formation energy from one lanthanide to the next. The energy above the hull mostly cancels these steps. A frozen 4f shell overstates the lanthanides' contraction. In our r²SCAN tests against measured cells, insulators' volumes were typically 2% too large with Pr or Nd and 1 to 2% too small with Dy to Tm, against 0.5% too large with Y, La or Lu.", "Francium has no stable isotope, so this crystal is radioactive.", "The gap in r²SCAN+rVV10 is usually too narrow, but the 4f levels that are left out, above all Pr's and Tb's, can really lie inside a wide gap, and make the real one narrower still.", "With spin–orbit coupling a gap in r²SCAN+rVV10 is usually too narrow, so it needn't be nearer the real one than the gap without.", "Its values with spin–orbit coupling are our DFT code's without it, plus the changes that VASP finds in r²SCAN, since our DFT code can't add it with our PAW files that hold 4f electrons in the core."], "values": {"formation_energy_eV_per_atom": -1.643, "energy_above_hull_meV_per_atom": 0, "band_gap_eV": 2.48, "gap_is_direct": true, "least_direct_gap_eV": 2.48, "density_g_per_cm3": 6.22, "volume_Å3_per_atom": 30.43, "magnetic_order_without_4f_moments": "none", "formation_energy_with_spin_orbit_eV_per_atom": -1.639, "band_gap_with_spin_orbit_eV": 2.36, "least_direct_gap_with_spin_orbit_eV": 2.36, "dimensions_of_bonding": 3, "is_polar": false, "nearest_neighbours_Å": {"Zn–Se": 2.43, "Tb–Se": 2.86, "Fr–Se": 3.67}, "neighbours": {"Fr": "8 Se (2 at 3.67, 4 at 3.74 and 2 at 3.92 Å)", "Tb": "6 Se (2 at 2.86 and 4 at 2.87 Å) [TbSe₆ octahedron]", "Zn": "4 Se (2 at 2.43 and 2 at 2.55 Å) [ZnSe₄ tetrahedron, angles 107 to 119°]", "Se1": "2 Zn at 2.55 Å (108° apart), 2 Tb at 2.86 Å and 2 Fr at 3.67 Å", "Se2": "1 Zn at 2.43 Å, 2 Tb at 2.87 Å and 3 Fr (2 at 3.74 and 1 at 3.92 Å)"}, "shortest_distances_of_other_pairs_Å": {"Tb–Zn": 3.49}, "lowest_mixture_of_other_formulas": [{"formula": "FrTbSe2", "space_group": "P6_3/mmc", "share_of_atoms": 0.667, "formation_energy_eV_per_atom": -2.003, "structure_is_by_analogy": true}, {"formula": "ZnSe", "space_group": "F-43m", "share_of_atoms": 0.333, "formation_energy_eV_per_atom": -0.828, "structure_is_from": "the Materials Project"}], "energy_above_that_mixture_meV_per_atom": -32}, "structure": {"cell": {"a": 4.143, "b": 16.123, "c": 10.935}, "sites": [["Fr", "4c", 0, 0.2597, 0.25], ["Tb", "4a", 0, 0, 0], ["Zn", "4c", 0, 0.5405, 0.25], ["Se", "4c", 0, 0.9478, 0.25], ["Se", "8f", 0, 0.383, 0.5587]], "relaxed_in": "r²SCAN+rVV10", "before_relaxation": {"source": "a guess, made by putting other elements into another crystal's structure, with its cell estimated from like compounds, by learned potentials and a fit to DFT's volumes", "space_group": "Cmcm", "cell": {"a": 4.197, "b": 16.224, "c": 11.05}, "sites": [["Fr", "4c", 0, 0.2578, 0.25], ["Tb", "4a", 0, 0, 0], ["Zn", "4c", 0, 0.539, 0.25], ["Se", "4c", 0, 0.9453, 0.25], ["Se", "8f", 0, 0.3831, 0.5594]]}}, "notes_on_the_results": {"notes": ["Through its 6 Se, Tb shares edges with 2 Tb and 4 Zn, and corners with 2 Tb (Tb–Se–Tb 146°). Through its 4 Se, Zn shares edges with 4 Tb, and corners with 2 Zn (Zn–Se–Zn 108°). That count leaves out Fr.", "The formation energy is relative to bcc Fr (a calculated form, as the solid has never been made), hcp Tb (taken without spin, though weak 5d moments would lower that metal by about 20 meV per atom in r²SCAN with 4f frozen), hcp Zn and trigonal Se.", "The relaxed crystal is itself among the listed phases, one built by analogy with a form of CsTbZnSe₃.", "No moments survive from a start with parallel spins.", "The band gap is direct, at Γ.", "In VASP's r²SCAN, the gap with spin–orbit coupling is 2.41 eV, against 2.53 eV without it. Its band edges weren't searched for again with spin–orbit coupling, so its gap with that may be too wide."]}, "run_times": {"relaxation_and_ground_state": ["Our DFT code, r²SCAN+rVV10 single point, 2 runs (12 atoms): 95 s (120 k-points) and 2.6 min (24 k-points, spin-polarised) on 4 vCPUs (Intel Xeon).", "Our DFT code, r²SCAN+rVV10 relaxation (12 atoms, 24 k-points, 7 steps): 5.0 min on 4 vCPUs (Intel Xeon).", "Our DFT code, r²SCAN+rVV10 single point with band energies (12 atoms, 48 k-points, bands at 49 k-points): 22 s on 16 vCPUs (Intel Xeon).", "Our DFT code, r²SCAN+rVV10 single point with band energies (12 atoms, 48 k-points, bands at 8 k-points): 59 s on 4 vCPUs (Intel Xeon)."]}}